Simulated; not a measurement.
{"formula": "NiSi", "space_group": "Pmmn", "property": "dilute substitutional solute", "of": {"solute": "Sc"}, "method": {"name": "r²SCAN supercell, relaxed in a fixed cell and corrected for its strain", "program": "dft", "known_error": "In pure non-magnetic metals, plain r²SCAN missed 22 measured heats of solution by 0.13 eV on average and up to 0.5, 32 changes of volume by 0.6 Å³ and up to 3.8, with transition metals' the worst, and 18 bindings with a vacancy by 0.07 eV and up to 0.2, and all three heats at saturation were 0.3 to 0.7 eV too high; no compound was checked."}, "notes": ["One atom of Sc took the place of one of Si or Ni in a supercell of 64 atoms that repeats every 9.3 Å, and the atoms were relaxed in the fixed cell. Each of two unlike sites was calculated.", "The remaining notes are on the crystal's structure and ground state.", "The measured crystal that matches it was made under high pressure, and may be only metastable at normal pressure.", "A real form can lie above another if it is made at high pressure or temperature. DFT can also misrank two forms, as r²SCAN puts rutile above anatase, and hcp Co above bcc."], "structure": {"origin_choice": 2, "cell": {"a": 2.963, "b": 3.272, "c": 4.669}, "sites": [["Ni", "2a", 0.25, 0.25, 0.1569], ["Si", "2a", 0.25, 0.25, 0.6566]], "relaxed_in": "r²SCAN", "starting_structure": "a measured one from the Crystallography Open Database"}, "values": {"replaces": "Si", "heat_of_solution_from_its_element_eV": 0.06, "chemical_potential_of_the_replaced_atom_for_that_heat_from_its_element_eV": -0.16, "heat_of_solution_at_saturation_eV": 2.43, "change_of_volume_Å3_per_solute_atom": 8.6}, "ground_state": {"method": "r²SCAN", "program": "dft", "energy_above_hull_meV_per_atom": 61, "magnetic_order": "none"}, "notes_on_the_results": {"notes": ["Its heat of solution on Si is 0.06 eV, counted from hcp Sc (space group P6_3/mmc, ferromagnetic in r²SCAN, unlike the real metal; the moments lower that metal by about 40 meV per Sc atom). By these energies the host lies above a mixture of other phases, and so can't grow in equilibrium. The conditions that those would set stand in for its growth, with a chemical potential, counted from the element at 0 K, of −0.16 eV for Si. The heat would be 1.31 eV on Ni. At saturation the heat on Si is 2.43 eV, with chemical potentials, counted from the elements at 0 K, of −2.36 eV for Sc and −0.16 eV for Si, in equilibrium with solid NiSi₂ from the Materials Project, solid Ni₃Si₂ from the Materials Project and solid ScNi₆Si₄ from Alexandria. That heat depends on how stable solid ScNi₆Si₄ really is, for which only a predicted structure was used. The higher the heat at saturation, the less dissolves. The host lies 33 meV per atom above its competing phases of other formulas, and is taken as level with them for the chemical potentials, which is a convention: setting them by the host and some of those phases could move a heat by many times that much.", "With the Sc on Si, relaxing moves the nearest atoms: 6 Ni by 0.06 to 0.19 Å outwards; 4 Si by 0.01 Å outwards. The Sc ends 0.08 Å off the site, and as nearest neighbours has 6 Ni at 2.39 to 2.53 Å and 6 Si at 2.70 to 2.86 Å. By the cell's stress and the host's bulk modulus, each atom of Sc would swell the crystal by 8.6 Å³, or 76% of a mean atom's volume. For the fixed cell's strain, 0.04 eV has been taken off its energy there. For a large misfit, larger cells changed the heats by up to 0.2 eV in our three tests, and may change them by more. The Sc has next to no moment.", "On Ni the Sc would change the volume by +13.2 Å³, and has 6 Si at 2.39 to 2.57 Å and 4 Ni at 2.66 Å.", "No site between the atoms was calculated. Each cell was relaxed again after the Sc had been pushed 0.3 Å off its place, so that no symmetry could hold it. That gained no more than 0.02 eV. A lower form may still have been missed. Zero-point motion and the entropy of vibrations are left out.", "The remaining notes are on the crystal's structure and ground state.", "The crystal lies 61 meV per atom above another structure of this formula, a measured one (COD 2300558) in space group Pnma."]}, "run_times": {"this_property": ["Choice of a supercell: 4 s on 16 vCPUs (AMD EPYC).", "r²SCAN single point, 3 runs (4 atoms, 3,456 k-points): 23 to 38 s each on 4 vCPUs, summing to 86 s.", "r²SCAN single point, 4 runs (64 atoms): from 28 s (3×3×3 k-mesh, spin-polarised) to 4.8 min (6×6×6 k-mesh) on 16 vCPUs, summing to 9.7 min.", "r²SCAN relaxation in a fixed cell, 6 runs (64 atoms, 3×3×3 k-mesh): from 44 s (5 steps) to 2.3 min (6 steps) on 16 vCPUs, summing to 7.3 min.", "Together these used 4.7 vCPU-hours.", "Its runs, timed or not, include those on the perfect crystal, but not any shared ones behind its elements' energies and its competing phases."]}}